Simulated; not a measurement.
{"series": "Core levels of the products of the adsorption of the secondary amines on amorphous SiO₂ with 4.1 OH per nm²", "what_changes": "the alkyl groups", "about": "These values are gathered from the members' own records, and the series may have further members that aren't given here. A pair of members is compared in the methods that have both. The methods disagree on it if two put it in opposite orders, each by more than any stated margin, and it's otherwise too close to tell if one is within that margin. Signs are counted likewise. A percentage is null where the mean size is within the margin. Agreement between methods doesn't show that they're right.", "quantities": [{"quantity": "N 1s binding energy from the clean face's vacuum level, in eV", "methods_and_checks": ["Plane-wave PAW DFT in VASP 6.6.1, as the difference of total energies with and without a core hole, corrected on a surface for the hole's periodic images. Each functional takes the same structure, which r²SCAN+rVV10 in our DFT code relaxed, mostly from a learned potential's proposal. Each element's binding energies are tied to one measured line, so the functionals' agreement on their size shows little, and it's their changes between members that test them. The runs have a frozen core, and on our test molecules r²SCAN's 2p shifts of Al, Si, P and S were on average 6 to 7% larger than all-electron PySCF's, by up to 0.6 eV, and some metals' were off by as large a share or more. A small shift whose initial- and final-state parts nearly cancel can be off by a larger one. A member with unlike atoms of an element gives the sort that its note names. Unless the quantity names an element, that atom can be of another element from one member to the next, as the one that binds comes first. Outside metals each face has its own zero, its vacuum level, so a change of binding energy between faces includes that of their potentials, and spectra wouldn't show it as it stands. Members can differ in their site and coverage, and their own records have the known errors."], "members": [{"member": "HNMe2", "note": "1s of N in C2H8N (which has no bond to the surface), bonded to 2 H and 2 C; its sort is unchecked against measurements", "r²SCAN": 406.92, "HSE06": 407.0, "PBEsol": 406.95}, {"member": "HNEtMe", "note": "1s of N in C3H10N (which has no bond to the surface), bonded to 2 H and 2 C; its sort is unchecked against measurements", "r²SCAN": 406.78, "HSE06": 406.89, "PBEsol": 406.8}, {"member": "HNEt2", "note": "1s of N in C4H12N (which has no bond to the surface), bonded to 2 H and 2 C; its sort is unchecked against measurements", "r²SCAN": 407.14, "HSE06": 407.27, "PBEsol": 407.12}], "agreement": {"margin": 0.1, "all methods": {"on_each_member's_sign": {"agree": 3, "disagree": 0}, "on_each_pair's_order": {"agree": 3, "disagree": 0}}, "HSE06 against r²SCAN": {"on_each_member's_sign": {"agree": 3, "disagree": 0}, "on_each_pair's_order": {"agree": 3, "disagree": 0}, "mean_difference": 0.107, "mean_absolute_difference_as_percent_of_the_mean_size": 0.0, "mean_absolute_difference_in_changes_between_members_as_percent_of_their_mean_size": 13.9}, "PBEsol against r²SCAN": {"on_each_member's_sign": {"agree": 3, "disagree": 0}, "on_each_pair's_order": {"agree": 3, "disagree": 0}, "mean_difference": 0.01, "mean_absolute_difference_as_percent_of_the_mean_size": 0.0, "mean_absolute_difference_in_changes_between_members_as_percent_of_their_mean_size": 13.9}}}, {"quantity": "shift of the named atom's line from the free molecule's, in eV", "methods_and_checks": ["Plane-wave PAW DFT in VASP 6.6.1, as the difference of total energies with and without a core hole, corrected on a surface for the hole's periodic images. Each functional takes the same structure, which r²SCAN+rVV10 in our DFT code relaxed, mostly from a learned potential's proposal. Each element's binding energies are tied to one measured line, so the functionals' agreement on their size shows little, and it's their changes between members that test them. The runs have a frozen core, and on our test molecules r²SCAN's 2p shifts of Al, Si, P and S were on average 6 to 7% larger than all-electron PySCF's, by up to 0.6 eV, and some metals' were off by as large a share or more. A small shift whose initial- and final-state parts nearly cancel can be off by a larger one. A member with unlike atoms of an element gives the sort that its note names. Unless the quantity names an element, that atom can be of another element from one member to the next, as the one that binds comes first. Outside metals each face has its own zero, its vacuum level, so a change of binding energy between faces includes that of their potentials, and spectra wouldn't show it as it stands. Members can differ in their site and coverage, and their own records have the known errors."], "members": [{"member": "HNMe2", "note": "1s of N in C2H8N (which has no bond to the surface), bonded to 2 H and 2 C; counted from free HNMe2's N bonded to H and 2 C; its sort is unchecked against measurements", "r²SCAN": 2.06, "HSE06": 2.12, "PBEsol": 1.98}, {"member": "HNEtMe", "note": "1s of N in C3H10N (which has no bond to the surface), bonded to 2 H and 2 C; counted from free HNEtMe's N bonded to H and 2 C; its sort is unchecked against measurements", "r²SCAN": 2.14, "HSE06": 2.24, "PBEsol": 2.06}, {"member": "HNEt2", "note": "1s of N in C4H12N (which has no bond to the surface), bonded to 2 H and 2 C; counted from free HNEt2's N bonded to H and 2 C; its sort is unchecked against measurements", "r²SCAN": 2.7, "HSE06": 2.79, "PBEsol": 2.58}], "agreement": {"margin": 0.1, "all methods": {"on_each_member's_sign": {"agree": 3, "disagree": 0}, "on_each_pair's_order": {"agree": 2, "disagree": 0, "too_close_to_tell": 1}}, "HSE06 against r²SCAN": {"on_each_member's_sign": {"agree": 3, "disagree": 0}, "on_each_pair's_order": {"agree": 2, "disagree": 0, "too_close_to_tell": 1}, "mean_difference": 0.0833, "mean_absolute_difference_as_percent_of_the_mean_size": 3.6, "mean_absolute_difference_in_changes_between_members_as_percent_of_their_mean_size": 6.3}, "PBEsol against r²SCAN": {"on_each_member's_sign": {"agree": 3, "disagree": 0}, "on_each_pair's_order": {"agree": 2, "disagree": 0, "too_close_to_tell": 1}, "mean_difference": -0.0933, "mean_absolute_difference_as_percent_of_the_mean_size": 4.1, "mean_absolute_difference_in_changes_between_members_as_percent_of_their_mean_size": 6.3}}}, {"quantity": "C 1s binding energy from the clean face's vacuum level, in eV", "methods_and_checks": ["Plane-wave PAW DFT in VASP 6.6.1, as the difference of total energies with and without a core hole, corrected on a surface for the hole's periodic images. Each functional takes the same structure, which r²SCAN+rVV10 in our DFT code relaxed, mostly from a learned potential's proposal. Each element's binding energies are tied to one measured line, so the functionals' agreement on their size shows little, and it's their changes between members that test them. The runs have a frozen core, and on our test molecules r²SCAN's 2p shifts of Al, Si, P and S were on average 6 to 7% larger than all-electron PySCF's, by up to 0.6 eV, and some metals' were off by as large a share or more. A small shift whose initial- and final-state parts nearly cancel can be off by a larger one. A member with unlike atoms of an element gives the sort that its note names. Unless the quantity names an element, that atom can be of another element from one member to the next, as the one that binds comes first. Outside metals each face has its own zero, its vacuum level, so a change of binding energy between faces includes that of their potentials, and spectra wouldn't show it as it stands. Members can differ in their site and coverage, and their own records have the known errors."], "members": [{"member": "HNMe2", "note": "1s of C in C2H8N (which has no bond to the surface), bonded to 3 H and N; its sort is unchecked against measurements", "r²SCAN": 292.2, "HSE06": 292.25, "PBEsol": 292.13}, {"member": "HNEtMe", "note": "1s of C in C3H10N (which has no bond to the surface), bonded to 2 H, N and C; its sort is unchecked against measurements", "r²SCAN": 292.08, "HSE06": 292.15, "PBEsol": 292.05}, {"member": "HNEt2", "note": "1s of C in C4H12N (which has no bond to the surface), bonded to 2 H, N and C; its sort is unchecked against measurements", "r²SCAN": 292.22, "HSE06": 292.29, "PBEsol": 292.17}], "agreement": {"margin": 0.1, "all methods": {"on_each_member's_sign": {"agree": 3, "disagree": 0}, "on_each_pair's_order": {"agree": 1, "disagree": 0, "too_close_to_tell": 2}}, "HSE06 against r²SCAN": {"on_each_member's_sign": {"agree": 3, "disagree": 0}, "on_each_pair's_order": {"agree": 1, "disagree": 0, "too_close_to_tell": 2}, "mean_difference": 0.0633, "mean_absolute_difference_as_percent_of_the_mean_size": 0.0, "mean_absolute_difference_in_changes_between_members_as_percent_of_their_mean_size": null}, "PBEsol against r²SCAN": {"on_each_member's_sign": {"agree": 3, "disagree": 0}, "on_each_pair's_order": {"agree": 1, "disagree": 0, "too_close_to_tell": 2}, "mean_difference": -0.05, "mean_absolute_difference_as_percent_of_the_mean_size": 0.0, "mean_absolute_difference_in_changes_between_members_as_percent_of_their_mean_size": null}}}, {"quantity": "shift from the substrate's own line, of a surface atom that the species has changed, in eV", "methods_and_checks": ["Plane-wave PAW DFT in VASP 6.6.1, as the difference of total energies with and without a core hole, corrected on a surface for the hole's periodic images. Each functional takes the same structure, which r²SCAN+rVV10 in our DFT code relaxed, mostly from a learned potential's proposal. Each element's binding energies are tied to one measured line, so the functionals' agreement on their size shows little, and it's their changes between members that test them. The runs have a frozen core, and on our test molecules r²SCAN's 2p shifts of Al, Si, P and S were on average 6 to 7% larger than all-electron PySCF's, by up to 0.6 eV, and some metals' were off by as large a share or more. A small shift whose initial- and final-state parts nearly cancel can be off by a larger one. A member with unlike atoms of an element gives the sort that its note names. Unless the quantity names an element, that atom can be of another element from one member to the next, as the one that binds comes first. Outside metals each face has its own zero, its vacuum level, so a change of binding energy between faces includes that of their potentials, and spectra wouldn't show it as it stands. Members can differ in their site and coverage, and their own records have the known errors."], "members": [{"member": "HNMe2", "note": "1s of surface O bonded to Si; its sort is unchecked against measurements", "r²SCAN": -2.08, "HSE06": -2.1, "PBEsol": -1.93}, {"member": "HNEtMe", "note": "1s of surface O bonded to Si; its sort is unchecked against measurements", "r²SCAN": -2.26, "HSE06": -2.29, "PBEsol": -2.11}, {"member": "HNEt2", "note": "1s of surface O bonded to Si; its sort is unchecked against measurements", "r²SCAN": -2.05, "HSE06": -2.06, "PBEsol": -1.88}], "agreement": {"margin": 0.1, "all methods": {"on_each_member's_sign": {"agree": 3, "disagree": 0}, "on_each_pair's_order": {"agree": 2, "disagree": 0, "too_close_to_tell": 1}}, "HSE06 against r²SCAN": {"on_each_member's_sign": {"agree": 3, "disagree": 0}, "on_each_pair's_order": {"agree": 2, "disagree": 0, "too_close_to_tell": 1}, "mean_difference": -0.02, "mean_absolute_difference_as_percent_of_the_mean_size": 0.9, "mean_absolute_difference_in_changes_between_members_as_percent_of_their_mean_size": 9.5}, "PBEsol against r²SCAN": {"on_each_member's_sign": {"agree": 3, "disagree": 0}, "on_each_pair's_order": {"agree": 2, "disagree": 0, "too_close_to_tell": 1}, "mean_difference": 0.157, "mean_absolute_difference_as_percent_of_the_mean_size": 7.4, "mean_absolute_difference_in_changes_between_members_as_percent_of_their_mean_size": 9.5}}}]}